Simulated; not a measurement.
{"formula": "Zn2Ga", "space_group": "Fd-3m", "property": "Bader charges", "method": {"name": "r²SCAN, with Bader's analysis of the density", "program": "our DFT code", "known_error": "In our tests on over 100 crystals, our DFT code's and VASP's mean charges of an element differed by 0.01 e in the median, and by about 0.3 e at most, in perchlorates, where our DFT code's match a calculation with all the electrons."}, "notes": ["A Bader charge is not an oxidation state: in a salt it's usually smaller, and in an alloy it also counts how the atoms share the space.", "Our own script averages the atoms' charges, and gives any maximum of the density on a bond between two like atoms of a non-metal or metalloid to those atoms.", "Electrons between the atoms, as in an electride, count as an atom's unless the density has a maximum there."], "caution": "The crystal's structure or ground state is in some doubt; see the notes after the results.", "values": {"mean_charges_e": {"Zn": 0.0, "Ga": -0.01}, "mean_basin_volumes_Å3": {"Zn": 14.7, "Ga": 18.7}}, "structure": {"origin_choice": 2, "cell": {"a": 7.27}, "sites": [["Zn", "16c", 0, 0, 0], ["Ga", "8b", 0.375, 0.375, 0.375]], "relaxed_in": "r²SCAN", "starting_structure": "a calculated one from the Alexandria database"}, "ground_state": {"method": "r²SCAN", "program": "our DFT code", "energy_above_hull_meV_per_atom": 139, "magnetic_order": "none"}, "notes_on_the_results": {"notes": ["The remaining notes are on the crystal's structure and ground state.", "Another structure of this formula, one from Alexandria in space group P-3m1, lies 73 meV per atom below the crystal."]}, "run_times": {"this_property": ["Our DFT code, r²SCAN single point with Bader charges (6 atoms, 1,024 k-points): 14 s on 4 vCPUs (Intel Xeon)."]}}